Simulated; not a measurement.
{"formula": "Ca8BiSb5", "space_group": "I-4", "property": "Mössbauer parameters", "of": {"nucleus": "121Sb"}, "method": {"name": "r²SCAN+rVV10", "program": "dft", "known_error": "In our tests its isomer shifts missed 16 measured ones by 0.5 mm/s on average, and its quadrupole couplings missed 83 measured ones of various elements, three of them Sb's, by 10% in the median."}, "notes": ["The parameters are for atoms at rest. Velocities are for the γ ray of 37.13 keV. The coupling is eQVzz, for the ground level's tabulated quadrupole moment Q of −543 mb (Stone, IAEA, INDC(NDS)-0833, 2021). A site's number counts its element's sites in the structure's order.", "The isomer shift is against InSb, from the density at the nucleus by a straight line that is fitted to the measured shifts of 16 sites. In our tests that line put InSb itself at +0.47 mm/s, and not at zero. How well it ranks similar crystals hasn't been tested.", "Spin–orbit coupling is left out, which can move the gradients at and beside Bi and Sb. In our tests it moved some heavy elements' by next to nothing, and Bi's in Bi₂Se₃ by over half."], "caution": "The crystal's structure or ground state is in some doubt; see the notes after the results.", "values": {"sites": {"Sb1": {"isomer_shift_mm_per_s": 1.14, "quadrupole_coupling_mm_per_s": -2.11, "Vzz_1e21_V_per_m2": 4.81, "asymmetry": 0, "Vzz_axis": "along c"}, "Sb2": {"isomer_shift_mm_per_s": 1.04, "quadrupole_coupling_mm_per_s": -2.83, "Vzz_1e21_V_per_m2": 6.45, "asymmetry": 0.49, "Vzz_axis": "at 87° to its shortest bond (to Ca)"}}, "mean_isomer_shift_mm_per_s": 1.06}, "structure": {"cell": {"a": 9.467, "c": 9.431}, "sites": [["Ca", "8g", 0.0745, 0.1783, 0.3048], ["Ca", "8g", 0.0752, 0.3284, 0.9499], ["Bi", "2a", 0, 0, 0], ["Sb", "2c", 0, 0.5, 0.25], ["Sb", "8g", 0.127, 0.2506, 0.6276]], "relaxed_in": "r²SCAN+rVV10", "starting_structure": "a calculated one from the Alexandria database"}, "ground_state": {"method": "r²SCAN+rVV10", "program": "dft", "energy_above_hull_meV_per_atom": 22, "magnetic_order": "none"}, "notes_on_the_results": {"notes": ["By Löwdin's projections, Sb1's valence shell holds 1.58 s and 4.16 p electrons, of which the p orbital along the axis of Vzz holds 1.37 electrons, and the two across it 1.40 each on average; Sb2's valence shell holds 1.59 s and 4.15 p electrons, of which the p orbital along the axis of Vzz holds 1.35 electrons, and the two across it 1.40 each on average. These counts move charge from anions to cations, so they compare only between sites with like neighbours, and to about 0.03 electron. In our tests an imbalance of under 0.2 electron followed the gradient poorly. In a few test crystals an s electron was worth about −19 mm/s of shift, and a p electron +1.", "The remaining notes are on the crystal's structure and ground state.", "The ground state's Fermi level lies about 0.7 eV below a gap of about 1.3 eV, with 2 holes between them for every 14 atoms.", "Spin–orbit coupling takes the ground state's density of states at the Fermi level from 0.69 to 0.49 per eV per atom. So large a change may come from a sharp peak, and is then unreliable."]}, "run_times": {"this_property": ["r²SCAN+rVV10 single point with electric field gradients, 2 runs (14 atoms): 19 s (6×6×6 k-mesh) and 33 s (500 k-points) on 16 vCPUs (AMD EPYC).", "r²SCAN+rVV10 single point (14 atoms, 6×6×6 k-mesh): 26 s on 16 vCPUs (AMD EPYC).", "Together these used 21 vCPU-minutes."]}}